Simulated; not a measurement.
{"formula": "Y3Zn2Al7", "space_group": "R-3m", "property": "orbital make-up of the electronic states", "method": {"name": "r²SCAN, with Löwdin's projections of the states", "program": "our DFT code", "known_error": "In our tests on 61 crystals, our DFT code and VASP agreed within 0.05 eV on a centre and 1 point on a share nine times in ten, but another choice of orbitals often changes a share by 10 to 60% of itself, and typically moves a centre by 0.1 eV, or by 0.3 for an early metal's d and 0.7 for a metal's p."}, "notes": ["Our DFT code projects the states on free atoms' orbitals, made orthogonal by Löwdin's method, and our own script averages over energy, so counts and shares are approximate.", "A shell's centre is the mean energy of the middle 80% of its filled states, over all its element's atoms, and its marks are the means around their 10% and 90% points. Its count includes its share of the bonds, so a formally empty shell has one too.", "In our tests against measurement (in arXiv:1505.05245 and arXiv:2007.11150), r²SCAN put the d states of Zn and Cd 1.6 to 3.2 eV too high.", "Energies are from the Fermi level, and states are counted down to −17 eV. A shell may have gaps between its marks, so its centre is a mean and needn't be a level. Weight in a distant band can pull a mark far out, and the centre too.", "Densities of states are of both spins, and are converged to about 5%, except beside narrow peaks and in dips. Those at the Fermi level are averaged over about 0.1 eV, so beside a steep edge they take in its tail.", "The rest of the states lies in shells that aren't named, such as most elements' outer s, or in no orbital, as between the atoms. Most metals' empty p shells aren't projected on, so their neighbours' counts and shares take in part of that weight.", "The d shell of Y is wide enough to take in part of the neighbours' states, so its weight in the filled states and at the Fermi level can be too high."], "values": {"filled_shells": {"Y 4d": {"electrons_per_atom": 2.3, "centre_eV": -2.15, "lower_mark_eV": -6.0, "upper_mark_eV": -0.4}, "Zn 3d": {"electrons_per_atom": 9.9, "centre_eV": -8.26, "lower_mark_eV": -8.5, "upper_mark_eV": -7.9}, "Al 3p": {"electrons_per_atom": 2.4, "centre_eV": -3.69, "lower_mark_eV": -7.9, "upper_mark_eV": -1.1}}, "states_at_the_fermi_level_per_eV_per_atom": 0.29, "mean_states_per_eV_per_atom_in_ranges_from_the_fermi_level": {"−1.5 to 0 eV": 0.36, "−0.3 to 0 eV": 0.27, "0 to 0.3 eV": 0.37, "0 to 1.5 eV": 0.54}, "shares_at_the_fermi_level_percent": {"Y 4d": 46, "Al 3p": 25, "the rest": 29}, "states_at_the_fermi_level_per_eV_per_atom_of_its_element": {"Y 4d": 0.53, "Zn 3d": 0.009, "Al 3p": 0.12}}, "structure": {"cell": {"a": 5.519, "c": 25.744}, "sites": [["Y", "3a", 0, 0, 0], ["Y", "6c", 0, 0, 0.1412], ["Zn", "6c", 0, 0, 0.3351], ["Al", "3b", 0, 0, 0.5], ["Al", "18h", 0.1637, 0.8363, 0.252]], "relaxed_in": "r²SCAN", "starting_structure": "a calculated one from the Alexandria database"}, "ground_state": {"method": "r²SCAN", "program": "our DFT code", "energy_above_hull_meV_per_atom": 30, "magnetic_order": "none"}, "notes_on_the_results": {"notes": ["Within 1.5 eV of the Fermi level the density of states, per eV and atom and averaged over about 0.1 eV, is highest (0.68) at +1.45 eV. Within 1.5 eV of the Fermi level it is lowest (0.26) at −0.05 eV."]}, "run_times": {"this_property": ["Our DFT code, r²SCAN single point with density of states (12 atoms, 8×8×8 k-mesh, 14×14×14 k-mesh for the density of states): 30 s on 16 vCPUs (AMD EPYC)."]}}